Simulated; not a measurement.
{"formula": "Sr2Ru3O8", "space_group": "C2/m", "property": "a calculation that gave no result", "of": {"calculation": "the phonons' Boltzmann equation", "settings": {"functional": "r2SCAN", "temperature": 300, "grain": 100}}, "method": {"name": "the phonons' Boltzmann equation, for the crystal as relaxed in r²SCAN", "program": "dft"}, "notes": ["The remaining notes are on the crystal's structure and ground state.", "r²SCAN can choose the wrong magnetic order, or give one to a crystal that really has none."], "caution": "The crystal's structure or ground state is in some doubt; see the notes after the results.", "structure": {"cell": {"a": 11.507, "b": 6.345, "c": 5.272, "beta": 110.9}, "sites": [["Sr", "4i", 0.2804, 0, 0.8296], ["Ru", "2a", 0, 0, 0], ["Ru", "4h", 0, 0.2569, 0.5], ["O", "4i", 0.0929, 0, 0.4059], ["O", "4i", 0.3993, 0, 0.529], ["O", "8j", 0.0982, 0.2154, 0.8869]], "relaxed_in": "r²SCAN", "starting_structure": "a calculated one, made by putting other elements into a structure from the Materials Project or the Crystallography Open Database and relaxing it with the learned potential PET-OMat"}, "ground_state": {"method": "r²SCAN", "program": "dft", "energy_above_hull_meV_per_atom": 39, "magnetic_order": "antiferromagnetic"}, "notes_on_the_results": {"notes": ["The conductivity isn't settled, since in 5 of the 27 pairs of displaced supercells the electrons settled with other magnetic moments than the crystal's at rest.", "The remaining notes are on the crystal's structure and ground state.", "Without a U, the gap in r²SCAN of a compound with moments on an open d shell can be several times too narrow.", "The ground state leaves out spin–orbit coupling, which is strong on Ru, and can change or remove the moments, and with them the order and any gap."]}, "run_times": {"this_calculation": ["Drawing of randomly displaced supercells: 2 s on 4 vCPUs (AMD EPYC).", "r²SCAN single point, 58 runs (spin-polarised): from 49 s (78 atoms, 2×2×2 k-mesh) to 5.6 min (130 atoms, 8 k-points) on 16 vCPUs, summing to 2.0 h.", "Together these used 33 vCPU-hours."]}}